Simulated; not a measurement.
{"formula": "Ca2Ni4SnSb3", "space_group": "P-4m2", "property": "Bader charges", "method": {"name": "r²SCAN, with Bader's analysis of the density", "program": "our DFT code", "known_error": "In our tests on over 100 crystals, our DFT code's and VASP's mean charges of an element differed by 0.01 e in the median, and by about 0.3 e at most, in perchlorates, where our DFT code's match a calculation with all the electrons."}, "notes": ["Sites are numbered by element in the order of the structure's list, and are given only where an element's atoms differ by 0.05 e or more.", "A Bader charge is not an oxidation state: in a salt it's usually smaller, and in an alloy it also counts how the atoms share the space.", "Our own script averages the atoms' charges, and gives any maximum of the density on a bond between two like atoms of a non-metal or metalloid to those atoms.", "Electrons between the atoms, as in an electride, count as an atom's unless the density has a maximum there.", "The values leave out spin–orbit coupling."], "values": {"mean_charges_e": {"Ca": 1.42, "Ni": -0.43, "Sn": 0.07, "Sb": -0.4}, "charges_of_unlike_sites_e": {"Ni1": -0.3, "Ni2": -0.29, "Ni3": -0.56, "Sb1": -0.25, "Sb2": -0.47}, "mean_basin_volumes_Å3": {"Ca": 14.2, "Ni": 16.4, "Sn": 22.9, "Sb": 26.3}}, "structure": {"cell": {"a": 4.367, "c": 10.255}, "sites": [["Ca", "2g", 0, 0.5, 0.2383], ["Ni", "1a", 0, 0, 0], ["Ni", "1b", 0.5, 0.5, 0], ["Ni", "2g", 0, 0.5, 0.6297], ["Sn", "1c", 0.5, 0.5, 0.5], ["Sb", "1d", 0, 0, 0.5], ["Sb", "2g", 0, 0.5, 0.8727]], "relaxed_in": "r²SCAN", "starting_structure": "a calculated one from the Alexandria database"}, "ground_state": {"method": "r²SCAN", "program": "our DFT code", "energy_above_hull_meV_per_atom": 25, "magnetic_order": "none"}, "run_times": {"this_property": ["Our DFT code, r²SCAN single point with Bader charges (10 atoms, 432 k-points): 53 s on 4 vCPUs (AMD EPYC)."]}}